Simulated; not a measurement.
{"material": "amorphous SiO₂/largely crystalline HfO₂ with an oxide layer of C, at 3.6×10¹⁴ cations/cm²", "family": "thinner and thicker dipole layers between amorphous silica and largely crystalline hafnia", "design": {"dopant": "C", "codopant": null, "share": 50, "cations": 4}, "added_cations_1e14_per_cm2": {"C": 3.63}, "method": "Learned potentials made this structure. NEP89 quenched the two films, and PET-MAD relaxed them, and then, with every mass set to 25 u, melted the middle of the stack at 5000 K, held it at 3200 K for 4.5 ps, cooled it to 1400 K in 9 ps and then to 100 K, and relaxed it. r²SCAN at 500 eV (PAW, Γ point, dipole correction) then relaxed it for up to 12 steps, towards 0.12 eV/Å. Atoms tagged 0 stayed where the potentials put them, and those tagged 2 moved as one body. The undoped stacks' and crystalline oxides' values were calculated beforehand in the DFT code, with the same PAW files. A threshold shift is the vacuum step of a blank, which is the same stack with a layer of HfO₂, less this stack's. In trials with C alone, at eight cations a cell, no chain of bonds joined the silica to the hafnia in 12 of 16 cells. The shift of such a cell is that of two separate faces with the oxide between them, and not of a bonded gate stack. About half of the carbon was free CO₂. The blank's layer has as many cations as this one. What HSE06 adds to the blank is taken from a blank with eight. No cell was tested for whether bonds still join the silica to the hafnia.", "check_against_measurements": "At this dose the method failed its check. With La, Al and Y, mean shifts from the blank were 0.165 V off, where predicting no shift gives 0.166, though the three came out in the measured order. From the stack with no layer, which wasn't the check's zero, they were 0.05 V off. The measured values were interpolated or scaled from other doses, and the other elements and quantities are unchecked at this one. No measured shift was compared for C.", "limits": "There is no silicon channel, gate metal or fixed charge, and the layer was put at the interface by hand. The potentials have no explicit long-range electrostatics. PET-MAD's energies favour large dipoles more than r²SCAN's do, so it probably exaggerates differences between layers. The slab's free faces can set its gap. The melt's height is fixed by an assumed volume for each oxide, which the added thickness mostly repeats.", "note": "This is one small glass. Its step scatters from glass to glass by 0.6 to 1.2 V, depending on the layer, so only the mean of many is a prediction. A state's shares are as the DFT code divides it among the atoms, and another division would give other shares.", "zero_of_the_shifts": "The blank only adds HfO₂ to HfO₂, which should shift nothing, yet its vacuum step lies 0.21 ± 0.05 V from that of the stack with no layer, for an unknown cause. So the zero of these shifts is unsure by about that much, and those from the blank were mostly more negative than the measured ones.", "r2SCAN": {"vacuum_step_hafnia_less_silica_eV": -1.039, "slab_gap_eV": 4.495, "highest_filled_state_shares": {"O": 0.96, "Si": 0.0, "Hf": 0.04, "C": 0.0}, "lowest_empty_state_shares": {"O": 0.39, "Si": 0.0, "Hf": 0.61, "C": 0.0}, "threshold_shift_V": -0.804, "largest_force_left_eV_per_angstrom": 1.099, "dopants": {"C": {"effective_coordination_number": 2.24, "oxygen_bond_angstrom": 1.189, "share_of_its_oxygens_on_Si": 0.0, "share_of_its_oxygens_on_Hf": 0.44}}, "Si_O_Si_bridges": 46, "oxygens_on_one_Si": 4, "O_O_bonds": 0}, "structure_from_the_learned_potentials": {"cell_angstrom": [10.5, 10.5, 29.0], "elements": "O Si O Si O O O Si Si Si Si O O O O O O O Si O O O O O O O O Si Si O O O Si Si Si Si O O O O O Si O Si Si O O Si O O O Si Si Si O O Si O O O O O O O O O O Si Si O O Si O O O Hf Hf O O O O Hf Hf O O Hf O O O Hf Hf O Hf O O O O O O Hf Hf Hf O Hf Hf O O O O O O O O O Hf Hf Hf O O O O Hf Hf O O O Hf O O Hf O Hf Hf O Hf O O O O Hf O O O O O C O C O C O O O O C O", "tags": "000111001000100001110011001000101100001100001110000111111100111110111110122111221122221221111121112222111211111111122221222222111121212122122222111111111111", "positions_angstrom": [[5.39, 8.342, 6.107], [2.246, 3.444, 6.191], [2.34, 6.485, 8.175], [3.662, 8.777, 11.24], [8.978, 5.138, 10.946], [5.698, 1.374, 15.163], [1.194, 2.421, 5.474], [0.856, 8.887, 6.69], [7.665, 4.357, 10.39], [4.861, 2.137, 6.806], [2.404, 6.354, 6.546], [0.125, 1.775, 7.799], [9.92, 9.796, 10.509], [1.341, 10.381, 6.252], [5.27, 7.155, 8.423], [6.27, 3.005, 6.818], [5.158, 4.375, 8.666], [2.784, 3.539, 9.949], [2.775, 0.955, 12.219], [5.316, 6.881, 14.583], [3.773, 2.955, 5.899], [7.704, 4.504, 8.702], [5.38, 9.472, 14.151], [3.743, 4.958, 11.863], [3.962, 6.274, 6.178], [1.108, 8.76, 8.287], [2.522, 8.043, 10.357], [6.443, 4.4, 7.671], [5.823, 9.786, 6.721], [7.312, 9.922, 6.132], [7.45, 0.18, 10.54], [1.628, 7.661, 5.951], [5.18, 4.122, 11.975], [7.753, 1.363, 11.583], [0.986, 2.712, 8.779], [5.941, 8.342, 9.278], [6.418, 5.698, 6.678], [5.719, 9.681, 8.35], [3.47, 10.426, 11.16], [9.344, 1.309, 11.986], [4.353, 1.982, 8.357], [0.433, 1.247, 6.295], [5.031, 0.62, 6.248], [8.786, 10.09, 6.685], [0.114, 0.651, 11.172], [5.136, 8.47, 10.655], [3.161, 8.081, 15.312], [1.553, 7.498, 9.189], [9.752, 8.802, 6.422], [9.444, 0.815, 5.833], [1.853, 4.984, 5.856], [2.485, 4.013, 11.489], [0.008, 5.156, 10.431], [4.362, 8.145, 14.225], [1.256, 0.361, 12.329], [2.508, 2.626, 12.384], [5.507, 0.554, 13.807], [4.984, 2.868, 10.875], [0.121, 3.906, 9.426], [8.699, 10.322, 8.3], [7.573, 8.302, 9.592], [6.408, 4.964, 11.273], [5.176, 3.601, 13.474], [0.342, 6.617, 9.818], [0.942, 1.608, 10.107], [2.088, 3.343, 7.79], [1.093, 4.805, 11.617], [8.454, 9.695, 9.749], [4.325, 3.192, 9.424], [7.663, 2.796, 10.834], [6.686, 1.042, 12.781], [5.295, 6.881, 6.821], [4.16, 9.367, 17.385], [7.921, 0.631, 23.522], [7.593, 9.381, 21.709], [2.725, 8.047, 17.283], [7.674, 0.891, 18.422], [1.082, 9.0, 17.586], [10.362, 0.636, 23.471], [5.064, 9.387, 21.513], [0.906, 7.577, 19.922], [7.198, 5.878, 18.84], [1.23, 4.13, 21.998], [2.67, 4.129, 23.524], [5.111, 7.635, 23.471], [9.066, 5.881, 23.098], [6.416, 4.274, 19.82], [7.921, 4.13, 23.526], [2.343, 2.38, 21.71], [0.29, 2.385, 19.261], [4.812, 0.731, 16.931], [4.531, 4.012, 16.072], [5.737, 5.506, 15.969], [8.968, 2.401, 18.77], [2.671, 0.63, 23.524], [7.389, 5.31, 16.967], [6.322, 7.574, 19.77], [8.969, 9.933, 18.77], [7.593, 2.382, 21.711], [3.815, 5.88, 23.099], [3.816, 9.379, 23.098], [6.48, 4.132, 21.999], [4.136, 0.841, 18.954], [3.61, 2.865, 14.839], [5.175, 9.353, 19.257], [2.343, 9.381, 21.709], [8.667, 0.909, 16.207], [0.939, 4.154, 19.892], [1.785, 3.737, 15.562], [9.093, 6.3, 18.877], [1.048, 0.622, 19.836], [3.21, 1.413, 16.021], [3.639, 8.019, 19.383], [2.384, 6.2, 18.166], [4.992, 2.6, 19.444], [1.23, 0.631, 21.998], [9.067, 2.381, 23.099], [10.362, 4.136, 23.468], [10.316, 2.388, 21.514], [6.078, 2.174, 17.788], [7.921, 7.63, 23.523], [1.231, 7.631, 21.996], [9.066, 9.38, 23.098], [2.67, 7.629, 23.522], [10.315, 9.39, 21.512], [10.314, 5.89, 21.512], [4.037, 6.001, 19.434], [0.483, 7.686, 12.885], [7.632, 4.988, 14.296], [0.47, 5.84, 18.974], [2.343, 5.879, 21.709], [0.202, 9.372, 19.319], [6.48, 7.631, 21.998], [6.461, 0.642, 19.972], [6.48, 0.63, 21.997], [3.926, 0.993, 13.399], [7.593, 5.88, 21.712], [10.362, 7.636, 23.469], [1.152, 2.648, 17.414], [3.816, 2.38, 23.1], [5.065, 2.386, 21.515], [5.111, 4.135, 23.471], [5.112, 0.632, 23.47], [5.064, 5.889, 21.514], [0.297, 7.164, 15.138], [8.778, 0.059, 15.416], [0.464, 4.725, 17.09], [1.145, 3.721, 16.681], [9.327, 3.414, 14.392], [0.404, 7.433, 14.013], [8.886, 9.731, 14.63], [3.686, 4.037, 19.399], [6.419, 9.992, 17.662], [5.163, 6.2, 17.799], [8.49, 4.202, 14.36], [3.632, 8.212, 12.75]]}, "structure_after_r2SCAN": {"cell_angstrom": [10.5, 10.5, 29.0], "elements": "O Si O Si O O O Si Si Si Si O O O O O O O Si O O O O O O O O Si Si O O O Si Si Si Si O O O O O Si O Si Si O O Si O O O Si Si Si O O Si O O O O O O O O O O Si Si O O Si O O O Hf Hf O O O O Hf Hf O O Hf O O O Hf Hf O Hf O O O O O O Hf Hf Hf O Hf Hf O O O O O O O O O Hf Hf Hf O O O O Hf Hf O O O Hf O O Hf O Hf Hf O Hf O O O O Hf O O O O O C O C O C O O O O C O", "tags": "000111001000100001110011001000101100001100001110000111111100111110111110122111221122221221111121112222111211111111122221222222111121212122122222111111111111", "positions_angstrom": [[5.39, 8.342, 6.107], [2.246, 3.444, 6.191], [2.34, 6.485, 8.175], [3.68, 8.794, 11.262], [9.023, 5.174, 10.951], [6.277, 1.29, 15.049], [1.194, 2.421, 5.474], [0.856, 8.887, 6.69], [7.732, 4.395, 10.355], [4.861, 2.137, 6.806], [2.404, 6.354, 6.546], [0.125, 1.775, 7.799], [9.98, 9.815, 10.507], [1.341, 10.381, 6.252], [5.27, 7.155, 8.423], [6.27, 3.005, 6.818], [5.158, 4.375, 8.666], [2.836, 3.606, 9.935], [2.885, 0.993, 12.319], [5.83, 7.141, 14.318], [3.773, 2.955, 5.899], [7.704, 4.504, 8.702], [5.713, 9.613, 13.693], [3.802, 4.962, 11.892], [3.962, 6.274, 6.178], [1.108, 8.76, 8.287], [2.525, 8.068, 10.366], [6.443, 4.4, 7.671], [5.823, 9.786, 6.721], [7.312, 9.922, 6.132], [7.521, 0.188, 10.543], [1.628, 7.661, 5.951], [5.254, 4.151, 11.92], [7.859, 1.446, 11.479], [0.986, 2.712, 8.779], [5.941, 8.342, 9.278], [6.418, 5.698, 6.678], [5.719, 9.681, 8.35], [3.523, 10.44, 11.23], [9.434, 1.376, 11.937], [4.353, 1.982, 8.357], [0.433, 1.247, 6.295], [5.031, 0.62, 6.248], [8.786, 10.09, 6.685], [0.206, 0.668, 11.171], [5.136, 8.461, 10.646], [3.883, 8.41, 15.422], [1.553, 7.498, 9.189], [9.752, 8.802, 6.422], [9.444, 0.815, 5.833], [1.853, 4.984, 5.856], [2.54, 4.022, 11.487], [0.051, 5.157, 10.438], [4.766, 8.336, 14.062], [1.334, 0.397, 12.355], [2.563, 2.627, 12.315], [5.687, 0.724, 13.674], [5.046, 2.891, 10.853], [0.121, 3.906, 9.426], [8.699, 10.322, 8.3], [7.581, 8.312, 9.593], [6.476, 4.983, 11.234], [5.343, 3.674, 13.435], [0.352, 6.62, 9.815], [1.012, 1.609, 10.081], [2.088, 3.343, 7.79], [1.149, 4.821, 11.602], [8.499, 9.689, 9.757], [4.344, 3.193, 9.422], [7.792, 2.821, 10.654], [6.726, 1.362, 12.605], [5.295, 6.881, 6.821], [5.028, 10.108, 17.383], [9.008, 1.516, 23.478], [8.68, 10.266, 21.664], [3.658, 8.71, 17.381], [8.632, 1.702, 18.279], [2.07, 9.773, 17.571], [11.449, 1.521, 23.427], [6.151, 10.272, 21.468], [1.901, 8.501, 19.919], [8.117, 6.8, 18.756], [2.318, 5.016, 21.953], [3.757, 5.015, 23.48], [6.198, 8.52, 23.426], [10.154, 6.766, 23.053], [7.404, 5.163, 19.749], [9.008, 5.016, 23.482], [3.431, 3.266, 21.666], [1.152, 3.248, 19.293], [5.655, 1.45, 16.916], [5.364, 4.719, 16.089], [6.475, 6.282, 15.996], [9.841, 3.244, 18.744], [3.758, 1.515, 23.479], [8.238, 6.314, 16.845], [7.368, 8.47, 19.742], [9.996, 10.83, 18.642], [8.68, 3.267, 21.666], [4.902, 6.765, 23.054], [4.903, 10.264, 23.053], [7.568, 5.017, 21.955], [5.144, 1.596, 19.067], [4.097, 3.76, 15.048], [6.098, 10.161, 19.275], [3.43, 10.266, 21.665], [9.134, 1.508, 15.91], [1.898, 4.989, 19.88], [2.405, 4.794, 15.568], [9.981, 7.244, 18.91], [2.053, 1.52, 19.769], [4.018, 2.312, 16.24], [4.625, 8.764, 19.449], [3.263, 6.918, 18.34], [6.05, 3.381, 19.395], [2.317, 1.516, 21.954], [10.154, 3.266, 23.055], [11.449, 5.021, 23.424], [11.403, 3.273, 21.469], [6.98, 2.931, 17.628], [9.009, 8.516, 23.479], [2.318, 8.516, 21.951], [10.153, 10.266, 23.054], [3.758, 8.514, 23.478], [11.402, 10.275, 21.468], [11.402, 6.775, 21.468], [4.952, 6.72, 19.518], [0.42, 7.797, 12.805], [7.874, 5.091, 14.393], [1.333, 6.742, 19.147], [3.43, 6.764, 21.665], [1.207, 10.282, 19.258], [7.568, 8.516, 21.954], [7.554, 1.613, 19.915], [7.567, 1.515, 21.953], [4.062, 1.074, 13.472], [8.681, 6.765, 21.667], [11.449, 8.521, 23.424], [1.852, 3.661, 17.4], [4.903, 3.265, 23.055], [6.153, 3.272, 21.471], [6.198, 5.02, 23.426], [6.199, 1.518, 23.426], [6.152, 6.775, 21.47], [0.467, 8.03, 15.098], [8.873, 0.587, 15.23], [1.184, 5.769, 17.18], [1.803, 4.76, 16.736], [9.997, 4.16, 14.436], [0.453, 7.912, 13.951], [8.656, 10.195, 14.547], [4.678, 4.759, 19.434], [7.315, 10.752, 17.706], [5.956, 7.019, 17.795], [8.948, 4.631, 14.438], [3.717, 8.23, 12.788]]}, "run_times": ["melt and quench of 2 cells with the learned potential PET-MAD, 64 runs (156 atoms): 2,138 to 4,787 s each on 4 vCPUs (AMD EPYC, Intel Xeon).", "r²SCAN relaxation, 121 runs (156 atoms): 128 to 679 s each on 16 vCPUs (AMD EPYC, Intel Xeon).", "HSE06 single point, 3 runs (156 atoms): 426 to 552 s each on 16 vCPUs (AMD EPYC)."]}